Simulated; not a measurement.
{"formula": "Na2Tl7", "space_group": "P-31m", "property": "Bader charges", "method": {"name": "r²SCAN, with Bader's analysis of the density", "program": "our DFT code", "known_error": "In our tests on over 100 crystals, our DFT code's and VASP's mean charges of an element differed by 0.01 e in the median, and by about 0.3 e at most, in perchlorates, where our DFT code's match a calculation with all the electrons."}, "notes": ["Sites are numbered by element in the order of the structure's list, and are given only where an element's atoms differ by 0.05 e or more.", "A Bader charge is not an oxidation state: in a salt it's usually smaller, and in an alloy it also counts how the atoms share the space.", "Our own script averages the atoms' charges, and gives any maximum of the density on a bond between two like atoms of a non-metal or metalloid to those atoms.", "Electrons between the atoms, as in an electride, count as an atom's unless the density has a maximum there.", "The values leave out spin–orbit coupling."], "values": {"mean_charges_e": {"Na": 0.77, "Tl": -0.22}, "charges_of_unlike_sites_e": {"Tl1": -0.52, "Tl2": -0.17}, "mean_basin_volumes_Å3": {"Na": 11.1, "Tl": 33.7}}, "structure": {"cell": {"a": 6.032, "c": 8.197}, "sites": [["Na", "2c", "1/3", "2/3", 0], ["Tl", "1a", 0, 0, 0], ["Tl", "6k", 0.3336, 0, 0.3316]], "relaxed_in": "r²SCAN", "starting_structure": "a calculated one from the Alexandria database"}, "ground_state": {"method": "r²SCAN", "program": "our DFT code", "energy_above_hull_meV_per_atom": 22, "magnetic_order": "none"}, "run_times": {"this_property": ["Our DFT code, r²SCAN single point with Bader charges (9 atoms, 448 k-points): 28 s on 4 vCPUs (Intel Xeon)."]}}